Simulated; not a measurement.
{"formula": "DyCrO4", "space_group": "I4_122", "property": "electric field gradients and quadrupole couplings", "method": {"name": "r²SCAN+U (U = 1 eV on Cr)", "program": "our DFT code", "known_error": "In our tests on 74 crystals, none a known magnet or with a U, 83 quadrupole couplings lay typically 10% from the measured ones, but small ones can be far off, and in four salts with nearly degenerate d orbitals Fe's Mössbauer splittings were mostly 1.6 to 3 times too large."}, "notes": ["The gradients are for atoms at rest. Vzz is the tensor's principal value of largest size. A coupling is the size of eQVzz/h, for the isotope's tabulated quadrupole moment Q (Stone, IAEA, INDC(NDS)-0833, 2021).", "The gradients are those of the magnetic state, whose order, uneven filling of the orbitals or slight distortion can give a site a gradient or an asymmetry that the structure's symmetry forbids. Where it makes a site's atoms differ, the largest is given. An NQR line leaves out the hyperfine field of that order, which would split it.", "Any hyperfine field from the 4f moments of Dy is left out.", "The remaining notes are on the crystal's structure and ground state.", "Dy is calculated as trivalent, with its 4f electrons held in the core, so their moment and levels are left out. Its PAW file is pslibrary's, regenerated with an added f projector that was set by agreement with VASP.", "r²SCAN+U can choose the wrong magnetic order, or give one to a crystal that really has none.", "With a U, an order of the d orbitals can distort a crystal far more than it really does."], "caution": "Some of these results are doubtful; see the notes after them.", "values": {"sites": {"Dy": {"Vzz_1e21_V_per_m2": null}, "Cr": {"Vzz_1e21_V_per_m2": 10.6, "asymmetry": 0.26, "isotope": "53Cr", "quadrupole_coupling_size_MHz": 38.3, "highest_NQR_line_MHz": 19.4}, "O": {"Vzz_1e21_V_per_m2": -4.26, "asymmetry": 0.97, "Vzz_axis": "at 86° to its shortest bond (to Cr)", "isotope": "17O", "quadrupole_coupling_size_MHz": 2.63, "highest_NQR_line_MHz": 0.7}}}, "structure": {"cell": {"a": 7.106, "c": 6.232}, "sites": [["Dy", "4a", 0, 0, 0], ["Cr", "4b", 0, 0, 0.5], ["O", "16g", 0.005, 0.6829, 0.9243]], "relaxed_in": "r²SCAN+U (U = 1 eV on Cr)", "starting_structure": "a measured one from the Crystallography Open Database"}, "ground_state": {"method": "r²SCAN+U", "program": "our DFT code", "energy_above_hull_meV_per_atom": 0, "magnetic_order_without_4f_moments": "ferromagnetic"}, "notes_on_the_results": {"notes": ["In 10²¹ V/m², Vzz comes out as +5.36 (asymmetry 0.65) at Dy. That isn't given as a value, since the 4f electrons are frozen as a round shell, which leaves out their own gradient.", "By Löwdin's projections, O's p orbital along the axis of Vzz holds 1.71 electrons, and the two across it 1.57 each on average. These counts move charge from anions to cations, so they compare only between sites with like neighbours, and to about 0.03 electron. In our tests an imbalance of under 0.2 electron followed the gradient poorly.", "Where the asymmetry is near 1, Vzz's sign and axis say little.", "The remaining notes are on the crystal's structure and ground state.", "The crystal's structure is within 0.1 Å of space group I4_1/amd.", "The crystal's relaxation began in space group I4_1/amd with 12 atoms in the primitive cell, and didn't keep that symmetry.", "The electrons with a U may settle in several states, and this is the lowest that a search found in this cell.", "In our tests on oxides of tetravalent or pentavalent Cr, so narrow a gap in r²SCAN with a U was typically a quarter of HSE06's. So it may be several times too narrow, though the only one that we could set against measurement was too wide."]}, "run_times": {"this_property": ["Our DFT code, r²SCAN+U single point with electric field gradients (12 atoms, 256 k-points, spin-polarised): 39 s on 4 vCPUs (AMD EPYC).", "Our DFT code, r²SCAN+U single point (12 atoms, 256 k-points, spin-polarised): 54 s on 4 vCPUs (AMD EPYC).", "Together these used 6.2 vCPU-minutes."]}}